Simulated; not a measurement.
{"formula": "Tl2Ti2O5", "space_group": "C2/m", "property": "Bader charges", "method": {"name": "r²SCAN, with Bader's analysis of the density", "program": "our DFT code", "known_error": "In our tests on over 100 crystals, our DFT code's and VASP's mean charges of an element differed by 0.01 e in the median, and by about 0.3 e at most, in perchlorates, where our DFT code's match a calculation with all the electrons."}, "notes": ["Sites are numbered by element in the order of the structure's list, and are given only where an element's atoms differ by 0.05 e or more.", "A Bader charge is not an oxidation state: in a salt it's usually smaller, and in an alloy it also counts how the atoms share the space.", "Our own script averages the atoms' charges, and gives any maximum of the density on a bond between two like atoms of a non-metal or metalloid to those atoms.", "The values leave out spin–orbit coupling.", "The remaining notes are on the crystal's structure and ground state.", "The gap in r²SCAN is typically 20 to 30% too narrow, by our tests.", "With spin–orbit coupling a gap in r²SCAN is usually too narrow, so it needn't be nearer the real one than the gap without."], "values": {"mean_charges_e": {"Tl": 0.75, "Ti": 2.27, "O": -1.21}, "charges_of_unlike_sites_e": {"O1": -1.22, "O2": -1.15, "O3": -1.27}, "mean_basin_volumes_Å3": {"Tl": 27.5, "Ti": 7.7, "O": 15.1}}, "structure": {"cell": {"a": 11.289, "b": 3.798, "c": 6.848, "beta": 96.51}, "sites": [["Tl", "4i", 0.3856, 0, 0.6225], ["Ti", "4i", 0.1493, 0, 0.9089], ["O", "2a", 0, 0, 0], ["O", "4i", 0.1448, 0, 0.653], ["O", "4i", 0.3187, 0, 0.0282]], "relaxed_in": "r²SCAN", "starting_structure": "a calculated one, made by putting other elements into a structure from the Materials Project or the Crystallography Open Database and relaxing it with the learned potential PET-OMat"}, "ground_state": {"method": "r²SCAN", "program": "our DFT code", "energy_above_hull_meV_per_atom": 38, "magnetic_order": "none"}, "run_times": {"this_property": ["Our DFT code, r²SCAN single point with Bader charges (9 atoms, 288 k-points): 33 s on 4 vCPUs (Intel Xeon)."]}}